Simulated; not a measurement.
{"formula": "Rb2NaTl3Br6", "space_group": "C2/m", "property": "band gap", "method": {"name": "HSE06, without phonons or spin–orbit coupling, but for the values that name the coupling", "program": "dft", "known_error": "In our tests on ten halides of Tl or Pb, HSE06 without spin–orbit coupling missed the measured gap by 0.3 eV on average, either way."}, "notes": ["The change that spin–orbit coupling makes to the gap is from HSE06 made self-consistent with it.", "In our tests on five halides of Tl or Pb, HSE06's gap with the coupling was 0.4 to 1.0 eV narrower than the measured one.", "Coordinates of k are in the reciprocal axes of the conventional cell."], "structure": {"cell": {"a": 8.097, "b": 13.85, "c": 8.042, "beta": 109.27}, "sites": [["Rb", "4g", 0, 0.3364, 0], ["Na", "2a", 0, 0, 0], ["Tl", "2d", 0, 0.5, 0.5], ["Tl", "4h", 0, 0.1738, 0.5], ["Br", "4i", 0.2215, 0, 0.744], ["Br", "8j", 0.2282, 0.1515, 0.2348]], "relaxed_in": "r²SCAN+rVV10", "starting_structure": "a calculated one from the Alexandria database"}, "values": {"band_gap_eV": 4.0, "gap_type": "direct", "valence_top_at": "zone-boundary point k = (0, 0, 0.5)", "conduction_bottom_at": "zone-boundary point k = (0, 0, 0.5)", "least_direct_gap_eV": 4.0, "band_gap_with_spin_orbit_eV": 3.79, "least_direct_gap_with_spin_orbit_eV": 3.79}, "ground_state": {"method": "r²SCAN+rVV10", "program": "dft", "energy_above_hull_meV_per_atom": 34, "band_gap_eV": 3.48, "band_gap_with_spin_orbit_eV": 3.27, "magnetic_order": "none"}, "run_times": {"this_property": ["HSE06 single point with band energies, 2 runs (12 atoms): 10 s (8 k-points, bands at 1 k-point) and 24 s (18 k-points, bands at 7 k-points) on 16 vCPUs (Intel Xeon).", "HSE06+SOC single point with band energies (12 atoms, 8 k-points, bands at 1 k-point): 1.7 min on 16 vCPUs (Intel Xeon).", "Together these used 36 vCPU-minutes."]}}